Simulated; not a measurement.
{"formula": "Ta4AuC3", "space_group": "P6_3/mmc", "property": "Bader charges", "method": {"name": "r²SCAN, with Bader's analysis of the density", "program": "our DFT code", "known_error": "In our tests on over 100 crystals, our DFT code's and VASP's mean charges of an element differed by 0.01 e in the median, and by about 0.3 e at most, in perchlorates, where our DFT code's match a calculation with all the electrons."}, "notes": ["Sites are numbered by element in the order of the structure's list, and are given only where an element's atoms differ by 0.05 e or more.", "A Bader charge is not an oxidation state: in a salt it's usually smaller, and in an alloy it also counts how the atoms share the space.", "Our own script averages the atoms' charges, and gives any maximum of the density on a bond between two like atoms of a non-metal or metalloid to those atoms.", "Electrons between the atoms, as in an electride, count as an atom's unless the density has a maximum there.", "The values leave out spin–orbit coupling."], "values": {"mean_charges_e": {"Ta": 1.77, "Au": -1.05, "C": -2.02}, "charges_of_unlike_sites_e": {"Ta1": 1.57, "Ta2": 1.98, "C1": -1.97, "C2": -2.04}, "mean_basin_volumes_Å3": {"Ta": 11.9, "Au": 22.1, "C": 11.3}}, "structure": {"cell": {"a": 3.135, "c": 24.3}, "sites": [["Ta", "4e", 0, 0, 0.1562], ["Ta", "4f", "1/3", "2/3", 0.0548], ["Au", "2c", "1/3", "2/3", 0.25], ["C", "2a", 0, 0, 0], ["C", "4f", "1/3", "2/3", 0.6077]], "relaxed_in": "r²SCAN", "starting_structure": "a calculated one from the Open Quantum Materials Database"}, "ground_state": {"method": "r²SCAN", "program": "our DFT code", "energy_above_hull_meV_per_atom": 27, "magnetic_order": "none"}, "run_times": {"this_property": ["Our DFT code, r²SCAN single point with Bader charges (16 atoms, 512 k-points): 45 s on 4 vCPUs (AMD EPYC)."]}}